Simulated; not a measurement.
{"formula": "Y4Hf3O12", "space_group": "P-1", "property": "Seebeck coefficient against doping and temperature", "of": {"carriers": "electrons"}, "method": {"name": "Boltzmann equation at a constant relaxation time, on HSE06's bands with spin–orbit coupling, as our own script fitted them to its levels and r²SCAN's", "program": "The DFT code and BoltzTraP2 26.3.1", "known_error": "In our only tests with gaps over 1 eV in r²SCAN, on three oxides and TiCoSb, whose gaps reach 2.2 eV, it fell short of all 14 measured coefficients, typically by a third. Our checks add no k-points between the lines that a note describes, so a value can occasionally be off by several times what they show, above all where many bands cross near an edge, as in a supercell."}, "notes": ["Each mass is that of one parabolic band with as many electrons and the same conductivity or Seebeck coefficient.", "The values without an axis are for grains of all orientations side by side. In so low a symmetry the axes are the conductivity's principal ones, which are found anew at each doping and temperature.", "While one sign of carrier conducts, the coefficient depends on how the relaxation time changes with energy, and not on its length. The second set of values has scattering in proportion to the density of states, which in doped crystals missed measurements by more, nearly always falling short, and sometimes had the wrong sign.", "The highest power factor is sought among the dopings of 10¹⁷ to 10²¹ per cm³ that give the coefficient the carriers' own sign, and leave the Fermi level within 0.5 eV of the gap.", "Doping only moves the Fermi level in the static crystal's bands, which is crude at 10²¹ per cm³. Phonon drag and polarons are left out, and whether the crystal can be so doped or so heated isn't calculated.", "The remaining notes are on the crystal's structure and ground state.", "The gap in r²SCAN is typically 20 to 30% too narrow, by our tests."], "caution": "The crystal's structure or ground state is in some doubt; see the notes after the results.", "structure": {"cell": {"a": 6.336, "b": 6.432, "c": 12.714, "alpha": 99.26, "beta": 99.21, "gamma": 99.31}, "sites": [["Y", "2i", 0.1139, 0.1332, 0.4016], ["Y", "2i", 0.1909, 0.3888, 0.6822], ["Y", "2i", 0.2045, 0.3902, 0.1815], ["Y", "2i", 0.358, 0.6951, 0.9483], ["Hf", "2i", 0.1073, 0.1426, 0.9055], ["Hf", "2i", 0.3525, 0.6708, 0.4476], ["Hf", "2i", 0.4911, 0.9929, 0.7467], ["O", "2i", 0.0647, 0.8337, 0.9622], ["O", "2i", 0.0698, 0.4129, 0.8426], ["O", "2i", 0.0916, 0.8182, 0.4615], ["O", "2i", 0.0952, 0.4338, 0.343], ["O", "2i", 0.1796, 0.0545, 0.7165], ["O", "2i", 0.1851, 0.0328, 0.2039], ["O", "2i", 0.3132, 0.402, 0.028], ["O", "2i", 0.3287, 0.423, 0.534], ["O", "2i", 0.4223, 0.076, 0.9046], ["O", "2i", 0.4263, 0.7005, 0.2944], ["O", "2i", 0.4273, 0.6835, 0.7783], ["O", "2i", 0.476, 0.1161, 0.4106]], "relaxed_in": "r²SCAN", "starting_structure": "a guess, made by putting other elements into another crystal's structure, and relaxing or resizing it with learned potentials"}, "values": {"net_doping_per_cm3": [1e+18, 1e+19, 1e+20, 1e+21], "seebeck_coefficient_microvolt_per_K": {"300 K": [-522, -328, -163, -65], "600 K": [-657, -460, -270, -108], "900 K": [-718, -520, -324, -141]}, "seebeck_coefficient_with_scattering_by_density_of_states_microvolt_per_K": {"300 K": [-443, -247, -71, 4], "600 K": [-562, -364, -173, -35], "900 K": [-632, -434, -239, -73]}, "seebeck_coefficient_by_axis_microvolt_per_K": {"best conducting": {"300 K": [-525, -331, -164, -60], "600 K": [-654, -456, -266, -99], "900 K": [-710, -512, -316, -130]}, "second": {"300 K": [-525, -331, -166, -57], "600 K": [-657, -459, -268, -105], "900 K": [-718, -520, -325, -148]}, "third": {"300 K": [-507, -313, -151, -95], "600 K": [-667, -470, -283, -130], "900 K": [-734, -536, -340, -154]}}, "conductivity_over_relaxation_time_1e18_per_ohm_m_s": {"300 K": [0.02, 0.2, 1.6, 7.7], "600 K": [0.01, 0.1, 0.96, 6.3], "900 K": [0.0071, 0.071, 0.68, 5.3]}, "conductivity_over_relaxation_time_by_axis_1e18_per_ohm_m_s": {"best conducting": {"300 K": [0.029, 0.28, 2.4, 11], "600 K": [0.015, 0.15, 1.4, 8.9], "900 K": [0.0099, 0.099, 0.95, 7.2]}, "second": {"300 K": [0.02, 0.2, 1.6, 8.0], "600 K": [0.011, 0.1, 0.98, 6.4], "900 K": [0.0072, 0.072, 0.69, 5.4]}, "third": {"300 K": [0.011, 0.11, 0.84, 4.0], "600 K": [0.0058, 0.057, 0.53, 3.7], "900 K": [0.0042, 0.042, 0.41, 3.3]}}, "fermi_level_above_the_conduction_band_bottom_eV": {"300 K": [-0.09, -0.03, 0.04, 0.14], "600 K": [-0.27, -0.15, -0.03, 0.12], "900 K": [-0.48, -0.3, -0.12, 0.09]}, "conductivity_mass_in_electron_masses": {"300 K": [1.4, 1.4, 1.7, 3.6], "600 K": [2.7, 2.7, 2.9, 4.5], "900 K": [4.0, 4.0, 4.1, 5.3]}, "seebeck_mass_in_electron_masses": {"300 K": [1.2, 1.3, 1.5, 2.2], "600 K": [1.8, 1.8, 1.8, 2.0], "900 K": [1.9, 1.9, 1.9, 1.9]}, "highest_power_factor_over_relaxation_time_1e10_W_per_m_K2_s": {"300 K": 4.7, "600 K": 9.0, "900 K": 11}, "doping_at_that_power_factor_per_cm3": {"300 K": 3e+20, "600 K": 4e+20, "900 K": 6e+20}, "seebeck_coefficient_at_that_power_factor_microvolt_per_K": {"300 K": -110, "600 K": -169, "900 K": -182}, "gap_of_these_bands_eV": 6.11}, "ground_state": {"method": "r²SCAN", "program": "dft", "energy_above_hull_meV_per_atom": 10, "magnetic_order": "none"}, "notes_on_the_results": {"notes": ["The bands are r²SCAN's, corrected by a fit to HSE06's own levels at 35 k-points. Near the edges the fit misses a point that is left out of it by about 2 meV, on average.", "The bands have a gap of 6.11 eV, against a gap of 5.05 eV in r²SCAN with spin–orbit coupling.", "The sums count the calculated bands' states within 1.2 eV of the band edges, with BoltzTraP2's limit on the Fermi function's argument (fd._FD_XMAX) set to 60. For the second set, our script finds the mean squared velocity at each energy in bins of 0.005 meV, on up to eight randomly shifted k-meshes.", "BoltzTraP2 interpolated the bands from 546 k-points that symmetry leaves distinct, and misses further points near the edges by about 3 meV. The crystal's lattice planes lie up to 12.3 Å apart, so each k-point near a band edge was put on a line of 16 across the zone, at right angles to those planes. As a check, the sums were repeated with lines of half as many, and with a Fourier series that is smoother from one line to the next, each time with other random shifts. That changes the given tables of Seebeck coefficients and conductivities by 2% or less, with a coefficient's size taken as at least 86 μV/K and at most 500.", "The remaining notes are on the crystal's structure and ground state.", "The crystal lies 10 meV per atom above another structure of this formula, one from our own calculations in space group P-1 too but with its atoms arranged differently."]}, "run_times": {"this_property": ["r²SCAN+SOC single point with band energies, 6 runs (38 atoms, 24 k-points): from 64 s (bands at 5 k-points) to 3.4 min (bands at 37 k-points) on 16 vCPUs (Intel Xeon), summing to 12 min.", "Gaussian-process model of a hybrid's correction to the bands, 3 runs: 1 to 3 s each on 4 vCPUs (AMD EPYC), summing to 5 s.", "HSE06+SOC single point with band energies, 5 runs (38 atoms, 9 k-points, bands at 6 k-points, light settings): 6.0 to 27 min each on 8 vCPUs (Intel Xeon), summing to 92 min.", "r²SCAN+SOC single point with band energies, 12 runs (38 atoms, 24 k-points): from 2.1 min to 7.0 min (both of those: bands at 40 k-points) on 16 vCPUs (Intel Xeon), summing to 53 min.", "BoltzTraP2, band interpolation and Boltzmann transport, 3 runs (38 atoms, 35 bands): from 38 s (274 irreducible k-points) to 69 s (546 irreducible k-points) on 4 vCPUs (AMD EPYC), summing to 2.8 min.", "Together these used 30 vCPU-hours."]}}